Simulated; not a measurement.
{"formula": "SrNb2O6", "space_group": "P-31m", "property": "effective masses", "method": {"name": "r²SCAN without spin–orbit coupling or phonons, as the bare bands' conductivity masses, averaged over each edge's carriers at 300 K", "program": "The DFT code and BoltzTraP2 26.3.1"}, "notes": ["A carrier's mass is the harmonic mean over directions.", "The distance to the next band is the least at one k-point, among the states within 0.1 eV of the edge.", "The remaining notes are on the crystal's structure and ground state.", "In a wide-gap oxide of Ti, V, Nb, Ta, Mo or W, the gap in r²SCAN is typically 0 to 15% below the measured edge of absorption, by our tests."], "caution": "Some of these results are doubtful; see the notes after them.", "structure": {"cell": {"a": 5.314, "c": 5.299}, "sites": [["Sr", "1a", 0, 0, 0], ["Nb", "2d", "1/3", "2/3", 0.5], ["O", "6k", 0.3817, 0, 0.293]], "relaxed_in": "r²SCAN", "starting_structure": "a calculated one from the Alexandria database"}, "values": {"electron_mass_mₑ": 5.1, "electron_masses_by_direction_mₑ": {"in the ab plane": 3.9, "along c": 15}, "electron_density_of_states_mass_mₑ": 14, "effective_density_of_conduction_states_at_300_K_per_cm3": 1.4e+21, "conduction_bottom_at": "M", "distance_to_the_next_conduction_band_eV": 0.0, "hole_mass_mₑ": 2.7, "hole_masses_by_direction_mₑ": {"in the ab plane": 3.1, "along c": 2.1}, "hole_density_of_states_mass_mₑ": 7.8, "effective_density_of_valence_states_at_300_K_per_cm3": 5.4e+20, "valence_top_at": "Γ", "distance_to_the_next_valence_band_eV": 0.02}, "ground_state": {"method": "r²SCAN", "program": "dft", "energy_above_hull_meV_per_atom": 34, "magnetic_order": "none"}, "notes_on_the_results": {"notes": ["The valence band comes within 0.02 eV of its top at M too.", "The remaining notes are on the crystal's structure and ground state.", "The crystal lies 34 meV per atom above another structure of this formula, a measured one (COD 1530911) in space group P2_1/c."], "on_the_method": {"known_error": "We have no test on bands as narrow as its electrons', whose masses depend strongly on the functional, and whose real carriers often hop as small polarons, while in our tests the holes' masses of nine semiconductors were 13% off HSE06's."}}, "run_times": {"this_property": ["r²SCAN single point with band energies, 2 runs (9 atoms, 81 k-points): 12 s (bands at 65 k-points) and 15 s (bands at 196 k-points) on 4 vCPUs (AMD EPYC).", "r²SCAN single point with band energies, 3 runs (9 atoms, 81 k-points): from 7 s to 9 s (both of those: bands at 320 k-points) on 16 vCPUs (AMD EPYC), summing to 25 s.", "BoltzTraP2, band interpolation and Boltzmann transport (9 atoms, 8 bands, 507 irreducible k-points): 10 s on 4 vCPUs (AMD EPYC).", "Together these used 9.1 vCPU-minutes."]}}